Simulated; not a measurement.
{"formula": "Ba3EuBr4F4", "space_group": "P4mm", "property": "magnetic ordering temperature, exchange couplings and magnons", "method": {"name": "r²SCAN+U (U = 5.4 eV on Eu) linear response, with a classical Monte Carlo", "program": "The DFT code and UppASD 6.0.2", "known_error": "It gave 0.5 to 2.9 times the measured one, and came within a quarter for none."}, "notes": ["These values belong to the calculated collinear order, which may well not be the real one, and another order would have others.", "The spins are turned slightly, with all the electrons free to relax, and the energy is mapped on E = −Σ J e·e over pairs of unit vectors, so a positive J favours parallel spins.", "The Curie–Weiss temperature is much rougher than an ordering temperature, and can have the wrong sign where couplings compete.", "A coupling's neighbours are the number of such pairs that an atom of its first site has, on average.", "With the same couplings, quantum spins S would have mean-field and Curie–Weiss temperatures (S + 1)/S times as large as these classical ones.", "The model leaves out the spins' dipolar energy, which matters where they order at a few kelvin.", "With a U the couplings and magnons may still be too strong. Classical spins order too low, which can hide that in the temperature.", "The remaining notes are on the crystal's structure and ground state.", "r²SCAN can make the volume of a compound of divalent Eu 5% too small.", "r²SCAN puts europium's filled 4f states too high, so the real gap may be much wider than r²SCAN's.", "r²SCAN+rVV10 can choose the wrong magnetic order, or give one to a crystal that really has none."], "caution": "Some of these results are doubtful; see the notes after them.", "values": {"curie_temperature_K": 0.064, "mean_field_temperature_K": 0.24, "curie_weiss_temperature_K": 0.24, "model_keeps_the_order": true, "magnon_bandwidth_meV": 0.058, "mean_spins_with_what_they_induce_μB": {"Eu": 7.0}, "chief_couplings": [{"pair": "Eu–Eu", "distance_Å": 4.42, "neighbours": 4, "J_meV": 0.02}]}, "structure": {"cell": {"a": 4.42, "c": 14.713}, "sites": [["Ba", "1a", 0, 0, 0], ["Ba", "1a", 0, 0, 0.4862], ["Ba", "1b", 0.5, 0.5, 0.6841], ["Eu", "1b", 0.5, 0.5, 0.1842], ["Br", "1a", 0, 0, 0.2584], ["Br", "1a", 0, 0, 0.7667], ["Br", "1b", 0.5, 0.5, 0.4034], ["Br", "1b", 0.5, 0.5, 0.9187], ["F", "2c", 0.5, 0, 0.0978], ["F", "2c", 0.5, 0, 0.5855]], "relaxed_in": "r²SCAN+rVV10", "starting_structure": "a calculated one, made by putting other elements into a structure from the Materials Project or the Crystallography Open Database and relaxing it with the learned potential PET-OMat"}, "ground_state": {"method": "r²SCAN+rVV10", "program": "dft", "energy_above_hull_meV_per_atom": 12, "magnetic_order": "ferromagnetic", "kind_of_order_is_decided_in_this_method": false}, "notes_on_the_results": {"notes": ["Europium's couplings are weak, so they can be sensitive to the PAW data, to the U, and to the orbitals on which that acts, which here are orthogonalised pseudo-atomic ones.", "In this calculation it is an insulator.", "All of one atom's couplings add up to: Eu +0.06 meV. The model fades them out between 7 and 14 Å, and each sum is of the faded ones, though the chief couplings are given whole. Couplings that aren't listed change these sums markedly.", "In the model this order is stable against every small turn, so no spiral, canting or other order lies lower.", "In one direction its order has next to no stiffness, since its layers or chains are hardly coupled or since couplings cancel, and a lone layer or chain of such spins never quite orders. So the Monte Carlo's figure is only an estimate: the temperature at which the order spreads across the finite sample that was simulated, or across one of its layers. Whether and where the real crystal orders would depend on its anisotropy and on quantum fluctuations, which are left out. Couplings that oppose this order cancel 38% of those that favour it. The Monte Carlo's figure is sensitive to errors in that share.", "The magnons are from linear spin-wave theory without anisotropy, and some spins twist almost freely, at least in one direction, so no stiffness is given for the long waves.", "The response is on a k-mesh of 98 points, with a smearing of 0.05 eV.", "The remaining notes are on the crystal's structure and ground state.", "The magnetic order is undecided, since the lowest states are too close to rank with confidence."]}, "run_times": {"this_property": ["r²SCAN+U single point (12 atoms, 50 k-points, spin-polarised, light settings): 27 s on 4 vCPUs (Intel Xeon).", "r²SCAN+U single point with exchange couplings (12 atoms, 98 k-points, spin-polarised): 8.7 min on 8 vCPUs (Intel Xeon).", "UppASD, classical Heisenberg Monte Carlo temperature scan with the model's ground state and spin waves (1 spin and 18 couplings per cell, supercells of some thousands of spins): 4.2 min on 2 vCPUs (AMD EPYC).", "Together these used 79 vCPU-minutes."]}}